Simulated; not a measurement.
{"formula": "PdAs2F8", "space_group": "C2/m", "property": "orbital make-up of the electronic states", "method": {"name": "r²SCAN+rVV10, with Löwdin's projections of the states", "program": "our DFT code", "known_error": "In our tests on 61 crystals, our DFT code and VASP agreed within 0.05 eV on a centre and 1 point on a share nine times in ten, but another choice of orbitals often changes a share by 10 to 60% of itself, and typically moves a centre by 0.1 eV, or by 0.3 for an early metal's d and 0.7 for a metal's p."}, "notes": ["Our DFT code projects the states on free atoms' orbitals, made orthogonal by Löwdin's method, and our own script averages over energy, so counts and shares are approximate.", "A shell's centre is the mean energy of the middle 80% of its filled states, over all its element's atoms, and its marks are the means around their 10% and 90% points. Its count includes its share of the bonds, so a formally empty shell has one too.", "What a shell has below the lowest energy that is counted, as in the 2s bands of N, O and F, is left out, so its count can be short.", "Energies are from the valence-band top, and states are counted down to −12 eV, or −17 for As 4s. A shell may have gaps between its marks, so its centre is a mean and needn't be a level. Weight in a distant band can pull a mark far out, and the centre too.", "The shares of the highest filled and the lowest empty state are means over any states that are degenerate with them. Those within 0.3 eV can differ, since a flatter band nearby can outweigh that state.", "The rest of the states lies in shells that aren't named, such as most elements' outer s, or in no orbital, as between the atoms. Most metals' empty p shells aren't projected on, so their neighbours' counts and shares take in part of that weight."], "caution": "The crystal's structure or ground state is in some doubt; see the notes after the results.", "structure": {"cell": {"a": 11.231, "b": 6.665, "c": 5.179, "beta": 120.99}, "sites": [["Pd", "2a", 0, 0, 0], ["As", "4i", 0.3305, 0, 0.9339], ["F", "4i", 0.1642, 0, 0.6233], ["F", "4i", 0.4036, 0, 0.7044], ["F", "8j", 0.1516, 0.1974, 0.0901]], "relaxed_in": "r²SCAN+rVV10", "starting_structure": "a calculated one from the Alexandria database"}, "values": {"filled_shells": {"Pd 4d": {"electrons_per_atom": 8.4, "centre_eV": -1.28, "lower_mark_eV": -5.5, "upper_mark_eV": -0.1}, "As 4s": {"electrons_per_atom": 1.6, "centre_eV": -7.65, "lower_mark_eV": -11.1, "upper_mark_eV": -1.9}, "As 4p": {"electrons_per_atom": 1.3, "centre_eV": -5.58, "lower_mark_eV": -7.3, "upper_mark_eV": -1.9}, "F 2p": {"electrons_per_atom": 5.5, "centre_eV": -4.84, "lower_mark_eV": -7.3, "upper_mark_eV": -3.0}}, "shares_within_0.3_eV_of_the_valence_band_top_percent": {"Pd 4d": 80, "F 2p": 10, "As 4p": 2, "As 4s": 1, "the rest": 7}, "shares_within_0.3_eV_of_the_conduction_band_bottom_percent": {"Pd 4d": 64, "F 2p": 24, "As 4p": 6, "the rest": 7}, "shares_of_the_highest_filled_state_percent": {"Pd 4d": 74, "F 2p": 13, "As 4p": 3, "As 4s": 2, "the rest": 8}, "shares_of_the_lowest_empty_state_percent": {"Pd 4d": 65, "F 2p": 21, "As 4p": 7, "the rest": 7}}, "ground_state": {"method": "r²SCAN+rVV10", "program": "our DFT code", "energy_above_hull_meV_per_atom": 132, "magnetic_order": "none"}, "notes_on_the_results": {"notes": ["The remaining notes are on the crystal's structure and ground state.", "The crystal's relaxation moved far from the starting structure.", "In our tests on compounds of Rh, Ir, Pd, Pt or Au with oxygen or a halogen, so narrow a gap in r²SCAN+rVV10 was typically 45 to 65% narrower than HSE06's, which may itself be too wide."]}, "run_times": {"this_property": ["Our DFT code, r²SCAN+rVV10 single point with density of states (11 atoms, 6×6×6 k-mesh, 1,200-point k-mesh for the density of states): 23 s on 16 vCPUs (AMD EPYC)."]}}